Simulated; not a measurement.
{"formula": "Na2PbTeO6", "space_group": "Pnn2", "property": "relaxed structure and formation energy", "method": {"name": "r²SCAN", "program": "dft", "known_error": "On oxides and halides in our tests, it missed measured formation enthalpies by 0.07 eV per atom and volumes by 1% on average. Its competing phases and elements may have used any of our builds. Put on one zero, their energies agreed within 0.13 meV per atom in nine of ten, but about one magnetic run in fifty ended in another state."}, "notes": ["A learned potential took the relaxation's first steps, and DFT finished it. No distortion of lower symmetry was looked for, except any that an order of spins or orbitals brings, so the crystal may be unstable against one.", "The values with spin–orbit coupling rest on a further run, with no atom moved. All the others leave it out. In our tests on four compounds of Pb, formation energies lay 0.12 eV per atom below measured enthalpies on average without the coupling, and 0.03 below with it.", "The hull is built from a list of measured and predicted phases of these elements, in the same method. Most of those were relaxed by a learned potential and then loosely by DFT, which in a few left the potential's cell as it was.", "Without spin–orbit coupling, which lowers free atoms of Tl, Pb, Bi and Po, the cohesive energy is too high.", "A label such as Na1 counts that element's sites, in the structure's order.", "The formation energy is relative to bcc Na, fcc Pb, trigonal Te and O₂ molecules.", "Our list of phases has no other structure of this formula, so none was compared.", "The gap in r²SCAN is typically 20 to 30% too narrow, by our tests."], "structure": {"cell": {"a": 5.479, "b": 5.527, "c": 8.688}, "sites": [["Na", "2a", 0, 0, 0], ["Na", "2b", 0, 0.5, 0.1341], ["Pb", "2a", 0, 0, 0.4166], ["Te", "2b", 0, 0.5, 0.7197], ["O", "4c", 0.1435, 0.2796, 0.5706], ["O", "4c", 0.1591, 0.3163, 0.8854], ["O", "4c", 0.2058, 0.1872, 0.2263]], "relaxed_in": "r²SCAN", "before_relaxation": {"source": "a guess, made by putting other elements into another crystal's structure, and relaxing or resizing it with learned potentials", "space_group": "Pnn2", "cell": {"a": 5.48, "b": 5.531, "c": 8.733}, "sites": [["Na", "2a", 0, 0, 0], ["Na", "2b", 0, 0.5, 0.1329], ["Pb", "2a", 0, 0, 0.416], ["Te", "2b", 0, 0.5, 0.7185], ["O", "4c", 0.1444, 0.279, 0.5696], ["O", "4c", 0.1603, 0.3156, 0.8848], ["O", "4c", 0.2051, 0.1885, 0.2258]]}}, "values": {"formation_energy_eV_per_atom": -1.397, "energy_above_hull_meV_per_atom": 0, "cohesive_energy_eV_per_atom": 3.83, "band_gap_eV": 1.63, "gap_is_direct": true, "least_direct_gap_eV": 1.63, "density_g_per_cm3": 6.02, "volume_Å3_per_atom": 13.16, "magnetic_order": "none", "formation_energy_with_spin_orbit_eV_per_atom": -1.365, "band_gap_with_spin_orbit_eV": 1.65, "least_direct_gap_with_spin_orbit_eV": 1.65, "dimensions_of_bonding": 3, "is_polar": true, "nearest_neighbours_Å": {"Te–O": 1.92, "Pb–O": 2.14, "Na–O": 2.19}, "neighbours": {"Na1": "6 O (2 at 2.19, 2 at 2.38 and 2 at 2.49 Å)", "Na2": "6 O (2 at 2.21, 2 at 2.54 and 2 at 2.55 Å, the nearest two 138° apart)", "Pb": "6 O (2 at 2.14, 2 at 2.19 and 2 at 2.25 Å) [PbO₆ octahedron, angles 72 to 105°]", "Te": "6 O (2 at 1.92, 2 at 1.94 and 2 at 1.97 Å) [TeO₆ octahedron, angles 83 to 96°]", "O1": "1 Te at 1.94 Å, 1 Pb at 2.19 Å and 2 Na at 2.38 and 2.55 Å", "O2 and O3": "1 Te at 1.92 to 1.97 Å, 1 Pb at 2.14 to 2.25 Å and 2 Na (1 at 2.19 to 2.21 and 1 at 2.49 to 2.54 Å)"}, "shortest_distances_of_other_pairs_Å": {"Na–Na": 3.0, "Na–Pb": 3.33}, "lowest_mixture_of_other_formulas": [{"formula": "Na2TeO4", "space_group": "P4_122", "share_of_atoms": 0.7, "formation_energy_eV_per_atom": -1.558, "structure_is_by_analogy": true}, {"formula": "PbO2", "space_group": "P4_2/mnm", "share_of_atoms": 0.3, "formation_energy_eV_per_atom": -0.964}], "energy_above_that_mixture_meV_per_atom": -17}, "notes_on_the_results": {"notes": ["Through its 6 O, Na1 shares faces with 2 Na, edges with 1 Pb and 2 Te, and corners with 4 Pb and 2 Te. Through its 6 O, Na2 shares faces with 2 Na, edges with 2 Pb and 1 Te, and corners with 2 Pb and 4 Te. Through its 6 O, Pb shares edges with 3 Na and 2 Te, and corners with 6 Na and 2 Te. Through its 6 O, Te shares edges with 3 Na and 2 Pb, and corners with 6 Na and 2 Pb.", "The relaxed crystal is itself among the listed phases, one built by analogy with a form of Li₂PbTeO₆.", "No moments survive from a start with parallel spins.", "The band gap is direct, at Γ."]}, "run_times": {"relaxation_and_ground_state": ["The learned potential PET-MAD, first guess at the structure, which DFT may not use (20 atoms): 11 s on 4 vCPUs (AMD EPYC).", "r²SCAN single point, 3 runs (20 atoms): from 13 s (24 k-points) to 34 s (150 k-points) on 4 vCPUs (Intel Xeon), summing to 74 s.", "r²SCAN relaxation (20 atoms, 36 k-points, 6 steps): 35 s on 4 vCPUs (Intel Xeon).", "r²SCAN single point with band energies (20 atoms, 36 k-points, bands at 70 k-points): 28 s on 16 vCPUs (Intel Xeon).", "r²SCAN single point with band energies (20 atoms, 36 k-points, bands at 11 k-points): 11 s on 4 vCPUs (AMD EPYC).", "r²SCAN+SOC single point with band energies (20 atoms, 24 k-points, bands at 13 k-points): 23 s on 16 vCPUs (Intel Xeon).", "Together these used 22 vCPU-minutes."]}}